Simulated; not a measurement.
{"material": "P6/mmm YB₂(11-20) on P-3m1 Sb₂Te(0001)", "family": "joints between two conductors", "design": {"substrate": "Sb2Te", "film": "YB2", "fit": 1}, "method": "One abrupt interface between two stoichiometric slabs in vacuum, at 0 K, with the film strained to the substrate. Indices are on the axes of each space group's standard setting. Each crystal was relaxed beforehand in r²SCAN+rVV10 in VASP. The learned potential PET-MAD ranked its faces and endings, and with D3 chose the arrangement, and but for magnetic metals and some other magnets set the film's thinning and inner displacements and each slab's far face, which DFT holds as they are. r²SCAN+rVV10 in our DFT code (PAW, 480 eV, dipole correction) relaxed up to 6 Å on each side of the interface, and the same atoms of each slab alone, for up to three pairs of endings. The values are those of the pair with the highest work of separation less the cost of its two cuts, which is the potential's less what the bare slabs gain in DFT.", "check_against_measurements": {"summary": "The works were compared with published values for 30 pairs. The 6 pairs of solid elements, whose values rest on estimated surface energies, were 0.27 J/m² off (root mean square), but the 24 of a metal on a carbide, nitride or boride, mostly measured as liquid drops and then raised by 28% (the median by which the solid metals' calculated surface energies exceed their liquids' measured surface tensions), were 1.3 J/m² too high on average, and their differences hardly beat predicting none (1.15 against 1.26 J/m²). The work functions of 41 faces, nearly all of elements, were 0.31 eV off, and 0.11 eV too low on average. Works between other compounds, and the distance, are unchecked. About a fifth of the library was added after this comparison: most of its magnets, ordered alloys and semimetals, every crystal of over 24 atoms, and those with Pr, Nd or a noble gas.", "properties": {"work of separation": {"bar": "missed, with an error in a change of 1.18 J/m², against a bar of 0.45 and 1.44 for predicting no change", "least_change_taken_as_resolved": "1.45 J/m²"}, "contact potential": {"bar": "missed, with an error in a change of 0.41 eV, against a bar of 0.30 and 0.82 for predicting no change", "least_change_taken_as_resolved": "0.45 eV"}}}, "warnings": ["Nothing tests whether the two crystals would react, or whether this interface could be grown. Other faces, endings or oxygen contents can give very different values."], "substrate": {"formula": "Sb2Te", "space_group": "P-3m1", "lattice_lengths_A": [4.316, 4.316, 17.768], "face": "(0001)", "cells_in_the_ending": 1, "outer_planes_before_relaxing": "Sb, Sb at 1.5 Å", "bare_work_function_eV": 4.32}, "film": {"formula": "YB2", "space_group": "P6/mmm", "lattice_lengths_A": [3.296, 3.296, 3.86], "face": "(11-20)", "cells_in_the_ending": 1, "outer_planes_before_relaxing": "YB₂, YB₂ at 1.6 Å", "note": "The lattice lengths are the unstrained crystal's, and the bare levels the strained film's.", "bare_work_function_eV": 3.13}, "fit": "6 cells of YB₂(11-20) on 8 of Sb₂Te(0001), with [0001] along [1-100], in 129.0 Å² and 198 atoms; the film is strained by +0.8% and −3.2% in the plane and +0.5% along its normal", "values": {"work_of_separation_J_per_m2": 1.31, "shortest_distance_across_A": 2.23, "contact_potential_eV": -1.19}, "standard_errors": {"work_of_separation_J_per_m2": 0.01, "contact_potential_eV": 0.03, "shortest_distance_across_A": 0.03}, "definitions": {"work_of_separation_J_per_m2": "The energy to part the interface into two relaxed slabs, with the film still strained.", "shortest_distance_across_A": "The shortest distance between an atom of the substrate and one of the film.", "contact_potential_eV": "The film's work function less the substrate's, on the bare faces that join.", "standard_errors": "Rough allowances for tied endings, a field in a slab, charge in r²SCAN's bands or a semimetal's gap on the k-mesh. They aren't statistical, and leave out the method's own error."}, "search": ["the learned potential PET-MAD, with D3's dispersion, relaxed 32 placings of 2 pairs of endings, and has a work of separation of 1.47 J/m² for this one", "Sb₂Te ends, before relaxing and in one cell of its face, in Sb, Sb at 1.5 Å", "YB₂ ends, before relaxing and in one cell of its face, in YB₂, YB₂ at 1.6 Å"], "other_endings": ["in the same DFT with Sb₂Te ending in Te, Sb at 1.7 Å, which ranks 0.02 J/m² behind: contact potential −1.25 eV and work of separation 1.28 J/m² (its joined cell's furthest atom, of Sb, moved 1.94 Å; less sure, for a rearranged joined cell)", "another pair of endings ties with the first, in this ranking or in the potential's alone, so its values could have come first"], "bonding": "shortest distance across 2.23 Å (B–Sb, the film's atom first); contacts within 1.17 times their covalent radii and 0.7 Å of both atoms' shortest: B–Sb 6.2 per nm² at 2.23–2.53 Å, Y–Sb 8.5 per nm² at 3.04–3.74 Å", "structure": {"cell_A": [[0.0, 7.475, 0.0], [-17.263, 0.0, 0.0], [0.0, 0.0, 40.96]], "symbols": "Te Sb Te Sb Te Sb Sb Sb Sb Te Sb Te Sb Te Sb Sb Sb Sb Te Sb Te Sb Te Sb Sb Sb Sb Te Sb Te Sb Te Sb Sb Sb Sb Te Sb Te Sb Te Sb Sb Sb Sb Te Sb Te Sb Te Sb Sb Sb Sb Te Sb Te Sb Te Sb Sb Sb Sb Te Sb Te Sb Te Sb Sb Sb Sb Y B B Y B B Y B B Y B B Y B B Y B B Y B B Y B B Y B B Y B B Y B B Y B B Y B B Y B B Y B B Y B B Y B B Y B B Y B B Y B B Y B B Y B B Y B B Y B B Y B B Y B B Y B B Y B B Y B B Y B B Y B B Y B B Y B B Y B B Y B B Y B B Y B B Y B B Y B B Y B B Y B B Y B B", "substrate_atoms": 72, "positions_from_the_learned_potential_A": [[-12.95, 2.49, 6.8], [-10.78, 1.25, 8.48], [-12.95, 0.0, 10.44], [-12.95, 2.49, 12.36], [-10.79, 1.25, 14.05], [-12.95, 7.48, 16.6], [-12.94, 2.43, 18.23], [-10.79, 1.09, 20.28], [-13.36, 7.44, 22.22], [-15.1, 6.23, 6.8], [-12.94, 4.99, 8.48], [-15.1, 3.74, 10.44], [-15.11, 6.23, 12.36], [-12.95, 4.98, 14.05], [-15.11, 3.74, 16.6], [-15.16, 6.19, 18.18], [-12.91, 5.18, 20.25], [-14.85, 3.66, 21.83], [-8.63, 2.49, 6.8], [-6.47, 1.25, 8.48], [-8.63, 0.0, 10.44], [-8.63, 2.49, 12.36], [-6.47, 1.25, 14.05], [-8.63, -0.0, 16.6], [-8.64, 2.43, 18.23], [-6.33, 1.31, 20.22], [-8.22, 7.43, 22.22], [-10.79, 6.23, 6.8], [-8.63, 4.99, 8.48], [-10.79, 3.74, 10.44], [-10.79, 6.23, 12.36], [-8.63, 4.98, 14.05], [-10.79, 3.74, 16.6], [-10.79, 6.2, 18.08], [-8.68, 5.18, 20.24], [-10.8, 3.64, 21.41], [-4.32, 2.49, 6.8], [-2.15, 1.25, 8.48], [-4.32, 0.0, 10.44], [-4.32, 2.49, 12.36], [-2.16, 1.25, 14.05], [-4.32, -0.0, 16.6], [-4.36, 2.46, 18.13], [-2.16, 1.43, 20.1], [-3.92, 7.35, 21.73], [-6.47, 6.23, 6.8], [-4.31, 4.99, 8.48], [-6.47, 3.74, 10.44], [-6.47, 6.23, 12.36], [-4.32, 4.98, 14.05], [-6.47, 3.74, 16.6], [-6.42, 6.19, 18.18], [-4.38, 4.94, 20.25], [-6.73, 3.66, 21.83], [-17.26, 2.49, 6.8], [-15.1, 1.25, 8.48], [-17.26, 0.0, 10.44], [0.0, 2.49, 12.36], [-15.11, 1.25, 14.05], [0.0, 0.0, 16.6], [-17.21, 2.46, 18.13], [-15.25, 1.31, 20.22], [-0.42, 7.34, 21.75], [-2.16, 6.23, 6.8], [-17.26, 4.99, 8.48], [-2.16, 3.74, 10.44], [-2.16, 6.23, 12.36], [0.0, 4.98, 14.05], [-2.16, 3.74, 16.6], [-2.16, 6.2, 18.17], [-17.21, 4.94, 20.26], [-2.16, 3.62, 22.2], [-5.03, 5.27, 34.16], [-7.06, 7.14, 33.72], [-8.75, 7.14, 33.72], [-7.91, 5.27, 32.24], [-9.86, 7.14, 32.35], [-5.96, 7.13, 32.36], [-5.03, 5.27, 30.67], [-6.95, 7.14, 30.59], [-8.87, 7.14, 30.6], [-7.91, 5.27, 28.98], [-9.83, 7.14, 28.98], [-5.99, 7.13, 28.98], [-5.03, 5.27, 27.29], [-6.95, 7.14, 27.36], [-8.88, 7.14, 27.37], [-7.91, 5.26, 25.74], [-9.87, 7.14, 25.69], [-5.96, 7.13, 25.59], [-10.78, 5.3, 23.86], [-7.08, 7.11, 24.27], [-8.81, 7.1, 24.36], [-16.53, 5.27, 34.16], [-1.31, 7.14, 33.72], [-3.0, 7.14, 33.72], [-2.15, 5.27, 32.24], [-4.11, 7.14, 32.35], [-0.2, 7.13, 32.36], [-16.54, 5.27, 30.67], [-1.2, 7.14, 30.59], [-3.11, 7.14, 30.6], [-2.16, 5.27, 28.98], [-4.07, 7.14, 28.98], [-0.24, 7.13, 28.98], [-16.55, 5.27, 27.29], [-1.2, 7.13, 27.33], [-3.11, 7.13, 27.33], [-2.16, 5.28, 25.67], [-4.1, 7.14, 25.56], [-0.21, 7.14, 25.56], [-5.0, 5.25, 23.79], [-1.3, 7.15, 24.13], [-3.02, 7.16, 24.14], [-10.78, 5.27, 34.16], [-12.82, 7.14, 33.72], [-14.51, 7.14, 33.72], [-13.66, 5.27, 32.24], [-15.62, 7.14, 32.35], [-11.71, 7.13, 32.36], [-10.79, 5.27, 30.67], [-12.71, 7.14, 30.59], [-14.62, 7.14, 30.6], [-13.66, 5.27, 28.98], [-15.58, 7.14, 28.98], [-11.75, 7.13, 28.98], [-10.79, 5.26, 27.32], [-12.69, 7.14, 27.37], [-14.62, 7.14, 27.36], [-13.67, 5.26, 25.74], [-15.62, 7.13, 25.58], [-11.7, 7.14, 25.69], [-16.57, 5.25, 23.79], [-12.76, 7.1, 24.36], [-14.49, 7.11, 24.27], [-5.03, 1.53, 34.16], [-7.06, 3.4, 33.72], [-8.75, 3.4, 33.72], [-7.91, 1.53, 32.24], [-9.86, 3.4, 32.35], [-5.96, 3.4, 32.36], [-5.03, 1.53, 30.67], [-6.95, 3.4, 30.59], [-8.87, 3.4, 30.6], [-7.91, 1.53, 28.98], [-9.83, 3.4, 28.98], [-5.99, 3.4, 28.98], [-5.03, 1.53, 27.29], [-6.95, 3.4, 27.34], [-8.87, 3.39, 27.37], [-7.92, 1.53, 25.71], [-9.87, 3.4, 25.62], [-5.98, 3.41, 25.61], [-10.78, 1.5, 23.72], [-7.13, 3.42, 24.2], [-8.8, 3.41, 24.31], [-16.53, 1.53, 34.16], [-1.31, 3.4, 33.72], [-3.0, 3.4, 33.72], [-2.15, 1.53, 32.24], [-4.11, 3.4, 32.35], [-0.2, 3.4, 32.36], [-16.54, 1.53, 30.67], [-1.2, 3.4, 30.59], [-3.11, 3.4, 30.6], [-2.16, 1.53, 28.98], [-4.07, 3.4, 28.98], [-0.24, 3.4, 28.98], [-16.54, 1.53, 27.29], [-1.19, 3.4, 27.35], [-3.12, 3.4, 27.35], [-2.15, 1.51, 25.69], [-4.12, 3.39, 25.62], [-0.18, 3.39, 25.61], [-5.13, 1.56, 23.83], [-1.28, 3.36, 24.3], [-3.03, 3.36, 24.3], [-10.78, 1.53, 34.16], [-12.82, 3.4, 33.72], [-14.51, 3.4, 33.72], [-13.66, 1.53, 32.24], [-15.62, 3.4, 32.35], [-11.71, 3.4, 32.36], [-10.79, 1.53, 30.67], [-12.71, 3.4, 30.59], [-14.62, 3.4, 30.6], [-13.66, 1.53, 28.98], [-15.58, 3.4, 28.98], [-11.75, 3.4, 28.98], [-10.79, 1.54, 27.3], [-12.7, 3.39, 27.37], [-14.62, 3.4, 27.34], [-13.65, 1.53, 25.71], [-15.59, 3.41, 25.61], [-11.7, 3.4, 25.62], [-16.44, 1.57, 23.82], [-12.77, 3.41, 24.31], [-14.44, 3.42, 24.19]], "relaxed_positions_A": [[-12.95, 2.49, 6.8], [-10.78, 1.25, 8.48], [-12.95, 0.0, 10.44], [-12.95, 2.49, 12.36], [-10.79, 1.25, 14.05], [-12.95, 7.48, 16.6], [-12.92, 2.48, 18.16], [-10.79, 0.87, 20.51], [-13.41, 7.41, 22.39], [-15.1, 6.23, 6.8], [-12.94, 4.99, 8.48], [-15.1, 3.74, 10.44], [-15.11, 6.23, 12.36], [-12.95, 4.98, 14.05], [-15.11, 3.74, 16.6], [-15.14, 6.19, 18.17], [-12.9, 5.14, 20.42], [-14.98, 3.69, 21.9], [-8.63, 2.49, 6.8], [-6.47, 1.25, 8.48], [-8.63, 0.0, 10.44], [-8.63, 2.49, 12.36], [-6.47, 1.25, 14.05], [-8.63, 0.0, 16.6], [-8.66, 2.48, 18.16], [-6.41, 1.32, 20.2], [-8.16, 7.41, 22.39], [-10.79, 6.23, 6.8], [-8.63, 4.99, 8.48], [-10.79, 3.74, 10.44], [-10.79, 6.23, 12.36], [-8.63, 4.98, 14.05], [-10.79, 3.74, 16.6], [-10.79, 6.25, 18.09], [-8.68, 5.14, 20.42], [-10.79, 3.54, 21.47], [-4.32, 2.49, 6.8], [-2.15, 1.25, 8.48], [-4.32, 0.0, 10.44], [-4.32, 2.49, 12.36], [-2.16, 1.25, 14.05], [-4.32, 0.0, 16.6], [-4.35, 2.47, 18.12], [-2.16, 1.46, 20.27], [-4.23, 7.44, 21.53], [-6.47, 6.23, 6.8], [-4.31, 4.99, 8.48], [-6.47, 3.74, 10.44], [-6.47, 6.23, 12.36], [-4.32, 4.98, 14.05], [-6.47, 3.74, 16.6], [-6.44, 6.19, 18.17], [-4.32, 4.89, 20.29], [-6.6, 3.69, 21.9], [-17.26, 2.49, 6.8], [-15.1, 1.25, 8.48], [-17.26, 0.0, 10.44], [0.0, 2.49, 12.36], [-15.11, 1.25, 14.05], [0.0, 0.0, 16.6], [-17.23, 2.47, 18.12], [-15.17, 1.32, 20.2], [-0.09, 7.44, 21.53], [-2.16, 6.23, 6.8], [-17.26, 4.99, 8.48], [-2.16, 3.74, 10.44], [-2.16, 6.23, 12.36], [0.0, 4.98, 14.05], [-2.16, 3.74, 16.6], [-2.16, 6.22, 18.15], [-17.26, 4.89, 20.29], [-2.16, 3.71, 22.4], [-5.03, 5.29, 34.33], [-7.07, 7.16, 33.89], [-8.75, 7.16, 33.9], [-7.91, 5.29, 32.41], [-9.86, 7.16, 32.53], [-5.96, 7.16, 32.53], [-5.03, 5.29, 30.84], [-6.95, 7.16, 30.76], [-8.87, 7.16, 30.77], [-7.91, 5.29, 29.15], [-9.83, 7.16, 29.15], [-5.99, 7.16, 29.15], [-5.04, 5.29, 27.45], [-6.95, 7.16, 27.52], [-8.88, 7.16, 27.53], [-7.9, 5.29, 25.88], [-9.87, 7.16, 25.85], [-5.97, 7.16, 25.78], [-10.79, 5.28, 23.96], [-7.05, 7.15, 24.42], [-8.84, 7.14, 24.5], [-16.54, 5.29, 34.33], [-1.31, 7.16, 33.89], [-3.0, 7.16, 33.9], [-2.15, 5.29, 32.41], [-4.11, 7.16, 32.53], [-0.2, 7.16, 32.53], [-16.54, 5.29, 30.84], [-1.2, 7.16, 30.76], [-3.11, 7.16, 30.77], [-2.16, 5.29, 29.15], [-4.07, 7.16, 29.15], [-0.24, 7.16, 29.15], [-16.54, 5.29, 27.45], [-1.2, 7.16, 27.54], [-3.11, 7.16, 27.54], [-2.16, 5.28, 25.91], [-4.1, 7.16, 25.77], [-0.21, 7.16, 25.77], [-4.95, 5.31, 23.95], [-1.35, 7.18, 24.48], [-2.96, 7.18, 24.48], [-10.78, 5.29, 34.33], [-12.82, 7.16, 33.89], [-14.51, 7.16, 33.9], [-13.66, 5.29, 32.41], [-15.62, 7.16, 32.53], [-11.71, 7.16, 32.53], [-10.79, 5.29, 30.84], [-12.71, 7.16, 30.76], [-14.62, 7.16, 30.77], [-13.66, 5.29, 29.15], [-15.58, 7.16, 29.15], [-11.75, 7.16, 29.15], [-10.79, 5.27, 27.46], [-12.7, 7.16, 27.53], [-14.62, 7.16, 27.52], [-13.67, 5.29, 25.88], [-15.6, 7.16, 25.78], [-11.71, 7.16, 25.85], [-16.63, 5.31, 23.95], [-12.74, 7.14, 24.5], [-14.53, 7.15, 24.42], [-5.03, 1.55, 34.33], [-7.07, 3.42, 33.89], [-8.75, 3.42, 33.9], [-7.91, 1.55, 32.41], [-9.86, 3.42, 32.53], [-5.96, 3.42, 32.53], [-5.03, 1.55, 30.84], [-6.95, 3.42, 30.76], [-8.87, 3.42, 30.77], [-7.91, 1.55, 29.15], [-9.83, 3.42, 29.15], [-5.99, 3.42, 29.15], [-5.04, 1.55, 27.45], [-6.97, 3.42, 27.51], [-8.86, 3.42, 27.53], [-7.91, 1.55, 25.88], [-9.85, 3.41, 25.76], [-5.97, 3.43, 25.75], [-10.79, 1.5, 23.88], [-7.1, 3.43, 24.36], [-8.76, 3.44, 24.45], [-16.54, 1.55, 34.33], [-1.31, 3.42, 33.89], [-3.0, 3.42, 33.9], [-2.15, 1.55, 32.41], [-4.11, 3.42, 32.53], [-0.2, 3.42, 32.53], [-16.54, 1.55, 30.84], [-1.2, 3.42, 30.76], [-3.11, 3.42, 30.77], [-2.16, 1.55, 29.15], [-4.07, 3.42, 29.15], [-0.24, 3.42, 29.15], [-16.53, 1.55, 27.45], [-1.18, 3.42, 27.54], [-3.13, 3.42, 27.54], [-2.16, 1.56, 25.91], [-4.11, 3.42, 25.8], [-0.2, 3.42, 25.8], [-5.05, 1.55, 23.99], [-1.26, 3.41, 24.46], [-3.05, 3.41, 24.46], [-10.78, 1.55, 34.33], [-12.82, 3.42, 33.89], [-14.51, 3.42, 33.9], [-13.66, 1.55, 32.41], [-15.62, 3.42, 32.53], [-11.71, 3.42, 32.53], [-10.79, 1.55, 30.84], [-12.71, 3.42, 30.76], [-14.62, 3.42, 30.77], [-13.66, 1.55, 29.15], [-15.58, 3.42, 29.15], [-11.75, 3.42, 29.15], [-10.79, 1.56, 27.46], [-12.72, 3.42, 27.53], [-14.61, 3.42, 27.51], [-13.66, 1.55, 25.88], [-15.61, 3.43, 25.75], [-11.72, 3.41, 25.76], [-16.52, 1.55, 23.99], [-12.81, 3.44, 24.45], [-14.47, 3.43, 24.36]], "largest_force_eV_per_A": 0.03}, "run_times": ["structure search with the learned potential PET-MAD and D3 (198 atoms): 297 s on 16 vCPUs (AMD EPYC).", "r²SCAN+rVV10 relaxation of a slab in our DFT code, 5 runs (72 to 198 atoms): 33 to 848 s each on 16 vCPUs (AMD EPYC, Intel Xeon).", "r²SCAN+rVV10 single point of a slab in our DFT code, 5 runs (72 to 198 atoms): 44 to 380 s each on 16 vCPUs (AMD EPYC, Intel Xeon)."]}